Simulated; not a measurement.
{"formula": "LiMg2RuH7", "space_group": "P6_3/mmc", "property": "point defect", "of": {"defect": "H vacancy", "site": ["H", "2c", "1/3", "2/3", 0.25]}, "method": {"name": "DD-RSH-CAM supercell at one k-point, with the atoms held where r²SCAN left them after a search in PBEsol, and corrected for its size", "program": "VASP 6.6.1, with our DFT code for the band gap and the permittivities, and pydefect 0.10.1 for the correction", "known_error": "Seven anion vacancies' levels were 0.2 eV from measured ones on average."}, "notes": ["VASP then ran DD-RSH-CAM on three of the defect's structures and on the perfect cell, with the atoms held. Those are the states that were stable in r²SCAN or might become so, and the hybrid hasn't tested any other charge. The valence-band top is the perfect cell's highest level, moved by r²SCAN's step from its k-point to the true top, and the gap of 6.0 eV is DD-RSH-CAM's by our DFT code. DD-RSH-CAM's share of exact exchange falls from 100% at short range to 25% at long range, which is the inverse of the crystal's electronic permittivity, and is half way between at 0.4 Å. Where a band edge is made of d levels whose shell isn't full, DD-RSH-CAM's gap can be far too wide: by 1 to 3 eV in the monoxides from MnO to NiO (Liu et al., 2020, J. Phys.: Condens. Matter 32, 015502). In our tests it is 0.7 eV too wide in TiO₂, whose shell is empty, and in LiCoO₂, whose cobalt has no moment, it is 6.5 eV where HSE06 gives 4.2.", "The remaining notes are on the crystal's structure and ground state.", "The gap in r²SCAN is typically 20 to 30% too narrow, by our tests."], "caution": "Some of these results are doubtful; see the notes after them.", "values": {"host_band_gap_eV": 6.05, "stable_charges": [1, 0, -1], "further_charges_may_be_stable": true, "transition_levels": [{"charges": "+1/0", "above_valence_band_eV": 4.29, "below_conduction_band_eV": 1.76}, {"charges": "0/-1", "above_valence_band_eV": 4.48, "below_conduction_band_eV": 1.56}]}, "structure": {"cell": {"a": 4.676, "c": 10.605}, "sites": [["Li", "2b", 0, 0, 0.25], ["Mg", "4f", "1/3", "2/3", 0.0755], ["Ru", "2a", 0, 0, 0], ["H", "2c", "1/3", "2/3", 0.25], ["H", "12k", 0.1658, 0.3316, 0.5951]], "relaxed_in": "r²SCAN", "starting_structure": "a measured one, of the deuterated compound, from the Crystallography Open Database"}, "ground_state": {"method": "r²SCAN", "program": "our DFT code", "energy_above_hull_meV_per_atom": 0, "magnetic_order": "none"}, "notes_on_the_results": {"notes": ["Charges from +1 to −1 were calculated, in a supercell of 88 atoms whose images lie 9.4 Å apart. There, at one mean-value k-point, away from Γ, VASP relaxed eight defect structures with PBEsol, and then, with r²SCAN, the best at each charge that the defect held. A relaxation stops, often at its first step in the second functional, once it is predicted to gain under 4 meV more in the first or 8 meV in the second, and that gain is counted. One that runs out of steps may have up to 50 meV left. The size correction (after Kumagai and Oba) uses a static permittivity of 6 to 22 by axis. Of two sites it is on the one that is lowest at a charge of +1, by 1.50 eV in PBEsol. Its other charges were started only there, and on another site its levels may differ.", "As the Fermi level rises through the gap, the defect's charge seems to go from +1 to 0, then −1. (+1/0) lies 4.29 eV above the valence-band top and 1.76 eV below the conduction-band bottom. (0/−1) lies 4.48 eV above the valence-band top and 1.56 eV below the conduction-band bottom.", "Counting from the valence-band top, the study from r²SCAN's energies, in HSE06's gap of 4.5 eV, has (+1/0) at 3.38 eV; (0/−1) at 3.68 eV. That puts (+1/0) 1.17 eV and (0/−1) 0.86 eV below HSE06's conduction-band bottom.", "At a charge of +1, its 2 nearest Mg (at first 1.85 Å away) move about 0.3 Å outwards. At a charge of 0, with one unpaired electron and 79% of the atoms' spin on two Mg and six Ru, its 2 nearest Mg (at first 1.85 Å away) move about 0.05 Å inwards. At a charge of −1, its 2 nearest Mg (at first 1.85 Å away) move about 0.3 Å inwards.", "The study in r²SCAN has these doubts, which the hybrid hasn't tested. A separate search, for the crystal's doping limits, found this defect lower, with a formation energy at the valence-band top of 3.99 eV at a charge of −1, though perhaps on another site. So a stable charge or a level may be missing or wrong here.", "The charge 0 is stable by only 0.10 eV, which is within this method's error, so it may not be stable at all."]}, "run_times": {"this_property": ["Our DFT code, r²SCAN DFPT permittivity and Born charges with their ground state (22 atoms, 75 k-points, further k-points of its own for the field's response): 11 s on 16 vCPUs (AMD EPYC).", "Our DFT code, RPA@r²SCAN dielectric matrix at one q-point with its ground state (22 atoms, 4 k-points, 838 empty bands, 150 eV screening cutoff): 17 s on 16 vCPUs (Intel Xeon).", "Our DFT code, DD-RSH-CAM single point (22 atoms, 32 k-points): 37 s on 16 vCPUs (Intel Xeon).", "Our DFT code, DD-RSH-CAM's screened stand-in single point with band energies (22 atoms, 32 k-points, bands at 1 k-point): 37 s on 16 vCPUs (Intel Xeon).", "Our DFT code, r²SCAN single point (22 atoms, 75 k-points): 7 s on 4 vCPUs (Intel Xeon).", "Our DFT code, HSE06 single point with band energies (22 atoms, 32 k-points, bands at 1 k-point): 15 s on 16 vCPUs (Intel Xeon).", "Our DFT code, r²SCAN single point with band energies (22 atoms, 108 k-points, bands at 4 k-points): 9 s on 4 vCPUs (Intel Xeon).", "Our DFT code, r²SCAN DFPT Γ-point phonons, permittivity and Born charges with their ground state (22 atoms, 75 k-points, further k-points of its own for the field's response): 27 s on 16 vCPUs (AMD EPYC).", "pydefect, finite-size charge corrections, 9 runs: 2 to 4 s each on 4 vCPUs, summing to 25 s.", "Its runs, timed or not, include those on the perfect crystal, and the semilocal search for the defect's structures."]}}